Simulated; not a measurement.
{"formula": "Y2RuGa8", "space_group": "P4/mmm", "property": "plasma frequency and Fermi velocity", "method": {"name": "r²SCAN", "program": "The DFT code and BoltzTraP2 26.3.1", "known_error": "In our tests on 28 metals, its plasma frequencies missed the measured ones by 13% in the median and were mostly too high, most of all in the magnets Fe and FeSn, at 1.7 and 2.6 times the measured."}, "notes": ["BoltzTraP2 interpolated the bands from 252 irreducible k-points. The sums over the Fermi surface are at 300 K, without spin–orbit coupling. The plasma frequency is Drude's, unscreened. All electrons are taken to have one mean free path λ, which isn't calculated. Correlations that make electrons heavier are left out."], "values": {"plasma_frequency_eV": 4.61, "rms_fermi_velocity_1e5_m_per_s": 7.21, "resistivity_times_mean_free_path_1e-16_ohm_m2": 17.5, "lowest_plasma_frequency_eV": 3.71, "highest_plasma_frequency_eV": 4.99, "resistivity_times_mean_free_path_along_best_axis_1e-16_ohm_m2": 15.0, "resistivity_times_mean_free_path_along_worst_axis_1e-16_ohm_m2": 26.3}, "structure": {"cell": {"a": 4.259, "c": 11.164}, "sites": [["Y", "2g", 0, 0, 0.3081], ["Ru", "1a", 0, 0, 0], ["Ga", "2e", 0, 0.5, 0.5], ["Ga", "2h", 0.5, 0.5, 0.3051], ["Ga", "4i", 0, 0.5, 0.1199]], "relaxed_in": "r²SCAN", "starting_structure": "a calculated one from the Alexandria database"}, "ground_state": {"method": "r²SCAN", "program": "dft", "energy_above_hull_meV_per_atom": 45, "magnetic_order": "none"}, "notes_on_the_results": {"notes": ["The plasma frequency is 4.99 eV in the ab plane and 3.71 along c, with a root mean square of 4.61. On their own k-mesh, these sums have 0.29 states per eV and atom at the Fermi level.", "The resistivity times λ is 15.0 × 10⁻¹⁶ Ω m² in the ab plane and 26.3 along c, with a harmonic mean of 17.5."]}, "run_times": {"this_property": ["r²SCAN single point with band energies (11 atoms, 256 k-points, bands at 50 k-points): 21 s on 4 vCPUs (AMD EPYC).", "r²SCAN single point with band energies, 4 runs (11 atoms, 256 k-points): from 10 s (bands at 105 k-points) to 15 s (bands at 252 k-points) on 16 vCPUs (AMD EPYC), summing to 53 s.", "BoltzTraP2, band interpolation and Boltzmann transport, 3 runs (11 atoms, 6 bands): from 5 s (50 irreducible k-points) to 5 s (252 irreducible k-points) on 4 vCPUs (AMD EPYC), summing to 15 s.", "Together these used 17 vCPU-minutes."]}}